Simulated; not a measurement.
{"property": "hyperfine couplings of a paramagnetic defect, as ESR and ENDOR would see them", "host": "β-Si₃N₄", "formula": "Si3N4", "defect": "Ge on a site of Si next to a vacancy of N", "symbol": "Ge_Si–v_N", "charge": 0, "spin_S": "1/2", "lies_on": "site 1 of N's 2 kinds (3 Si at a mean 1.73 Å in the crystal)", "method": "Every coupling is calculated by DFT, and not measured, in the plane-wave PAW program VASP 6.6.1 (a patched build), with the tensors as in Szász, Hornos, Marsman and Gali (Phys. Rev. B 88, 075202). Each is under its method's name: the screened hybrid HSE06; DD-PBE0, an unscreened hybrid with a share of 1/ε∞ = 0.248 of exact exchange (with ε∞ from r²SCAN in our DFT code); the meta-GGA r²SCAN; or the GGA PBEsol. With less exact exchange a trapped carrier tends to spread further. The cell has 168 sites, on r²SCAN's lattice from our DFT code, with the Γ point alone, a cutoff of 400 eV and the PAW files Ge_d_GW, N and Si_GW. The starting structure and the spin came from an earlier search over sites, shapes and spins, in r²SCAN and HSE06 in our DFT code. HSE06 relaxed it at that spin, aiming at forces under 0.05 eV/Å. Each method was then made self-consistent at that one structure and spin, from HSE06's orbitals. The contact term includes VASP's perturbative term for the core's polarisation at N, which VASP finds with a GGA's potential in every method. It leaves out the frozen core's polarisation at Ge and Si. The calculation is scalar-relativistic, with no spin–orbit coupling, and so has no g shift and no orbital term. It has no vibrations either. Nuclear spins, moments and abundances are from EasySpin's table, after Stone (IAEA INDC(NDS)-0658 and 0650).", "lab_check": "For nuclei other than transition-metal guests' own, the method passed its check against 73 measured couplings of 45 centres: HSE06's median error in a coupling's size was 7%, with 65 within 30%. DD-PBE0's was 7%, r²SCAN's 10% and PBEsol's 19%. HSE06's median error in 16 measured quadrupole couplings' sizes was 8%, and 58 of 71 centres had the point group of their source's model. Signs weren't checked, and many of the measured values were read from abstracts or from others' tables. Another 8 measured centres have no finished calculation.", "known_error": "In tests in HSE06 on a few centres, the largest coupling of the atom with the most spin changed by up to 7% in a cell twice as large (5 centres, in SiC, AlN, Si₃N₄ and HfO₂), by up to 3% with a higher cutoff and finer grids (9 centres), and by under 1% when relaxed further (10). In the first two of those tests, weaker couplings changed by up to 11% and 6%. All of those were at the Γ point. For five more centres in smaller cells of InGaZnO₄, In₂O₃ and ZnO, three of them at a mean-value point, the higher cutoff and finer grids changed none by over 4%. In narrower gaps the spin reaches further, and the errors are larger: for Se⁺ in Si, in PBEsol, 512 sites on a mesh changed the nearest Si's coupling by about 20%, and a weaker one by over a factor of two. Each PAW file was tested on a few small radicals or free ions, against all-electron X2C in PySCF in the same functional, with the coupling's operator by our own code. Each isotope below has VASP's error in a for the worst test with s-like spin, and for the worst with pure p or d spin, whose a comes from polarisation alone, where there was such a test. Those errors are percentages of the all-electron HSE06 value, and a positive one lies on the side away from zero. With p or d spin, much of r²SCAN's and PBEsol's difference from HSE06 in a is this error in the core's treatment, so b and the atoms' spins compare the functionals more fairly. The field gradients weren't tested in that way. Quadrupole couplings of B, Zn, Ga, Ge and In may be somewhat off. Searching 61 defects again, with three times the random moves, found a lower state at 7 of their 183 stable charges (4%).", "definitions": "Couplings are for H = S·A·I, with the state's whole spin S, and include the sign of the isotope's magnetic moment. The isotropic part a is the contact term. The axial part b is half of the dipolar principal value of largest size, so an axial tensor has a + 2b along its axis and a − b across it. At g = 2, 28.0 MHz splits a line by 1 mT. Vzz is the electric field gradient's principal value of largest size, and η is |Vxx − Vyy|/|Vzz|. In the methods other than HSE06, b and Vzz are from the principal values whose axes lie nearest to HSE06's. An atom's spin is the net spin, in electrons, of all the space that is nearer to it than to any other atom, so a vacancy's is shared among its neighbours. The parts by angular momentum are those within its PAW sphere, which misses much of a diffuse orbital and can take in some of a neighbour's. Places are in Å from the defect's middle. They and the axes are in the Cartesian frame of the primitive cell below. A small v is a vacancy.", "structure_in_HSE06": {"in_words": "One Ge lies 0.45 Å from a 4-fold site of Si, with 3 N at 1.90 to 1.95 Å. A 3-fold site of N is empty, 1.28 Å from the Ge.", "atoms_as_element_x_y_z_spin": ["Ge 0.60 0.22 0.00 0.09", "Si -2.01 0.93 0.00 0.31", "Si -0.71 -2.05 0.00 0.24", "N 1.76 -0.07 -1.48 0.01", "N 1.76 -0.07 1.48 0.01", "N 0.75 2.17 0.00 0.04"]}, "spin_on_all_atoms_by_element": {"HSE06": {"Ge": 0.09, "N": 0.31, "Si": 0.6}, "DD-PBE0": {"Ge": 0.09, "N": 0.31, "Si": 0.6}, "r²SCAN": {"Ge": 0.08, "N": 0.31, "Si": 0.6}, "PBEsol": {"Ge": 0.1, "N": 0.33, "Si": 0.56}}, "isotopes": {"⁷³Ge": {"I": "9/2", "γ/2π_MHz/T": -1.49, "Q_barn": -0.19, "natural_abundance_percent": 7.73, "tests_on_radicals": {"with s-like spin": {"all_electron_a_in_HSE06_MHz": -209, "VASP's_error_percent": {"HSE06": -3, "r²SCAN": -4, "PBEsol": 0}}, "with pure p spin": {"all_electron_a_in_HSE06_MHz": -60.2, "VASP's_error_percent": {"HSE06": -12, "r²SCAN": -18, "PBEsol": 1}}, "VASP's_error_in_b_in_HSE06_percent": -1}}, "²⁹Si": {"I": "1/2", "γ/2π_MHz/T": -8.465, "natural_abundance_percent": 4.6832, "tests_on_radicals": {"with s-like spin": {"all_electron_a_in_HSE06_MHz": -416, "VASP's_error_percent": {"HSE06": 1, "r²SCAN": -5, "PBEsol": 2}}, "with pure p spin": {"all_electron_a_in_HSE06_MHz": -145, "VASP's_error_percent": {"HSE06": 3, "r²SCAN": -15, "PBEsol": 8}}, "VASP's_error_in_b_in_HSE06_percent": -1}}, "¹⁴N": {"I": "1", "γ/2π_MHz/T": 3.078, "Q_barn": 0.02044, "natural_abundance_percent": 99.632, "tests_on_radicals": {"with s-like spin": {"all_electron_a_in_HSE06_MHz": 127, "VASP's_error_percent": {"HSE06": 2, "r²SCAN": 13, "PBEsol": 5}}, "with pure p spin": {"all_electron_a_in_HSE06_MHz": 26.2, "VASP's_error_percent": {"HSE06": 6, "r²SCAN": 67, "PBEsol": 22}}, "VASP's_error_in_b_in_HSE06_percent": 3}}}, "about_the_shells": "No symmetry was imposed on the runs. The approximate point group has those of the crystal's operations that keep the nearby atoms within 0.07 Å (0.2 Å in a flexible network, if its bonds match), and the main spins and their couplings within 15%, in HSE06 or on a mesh if one was run. Spins and tensors are averaged over it, since the supercell and its k-point often have less symmetry than the defect. Where they split like nuclei by more than that, the group found is too low. A shell is the nuclei of one element that lie about as far from the defect's middle and whose principal values match within about 5% of the largest, by symmetry or by chance. Its values are their mean, and its place, neighbours and axis are those of one of them. Only the defect's own atoms, those with the most spin and the most strongly coupled are given, and none that lies nearly as close to the defect's image in the next cell. The values are for one frozen structure, whose spin can be gathered on fewer atoms than ESR finds. A real centre that hops or tunnels between like distortions shows their average, and one on another of the host's sites may differ.", "approximate_point_group": "Cs", "shells": [{"nucleus": "⁷³Ge", "count": 1, "role": "the defect's own", "place_Å": "0.60 0.22 0.00", "from_the_nearest_atom_with_the_most_spin_Å": 2.71, "neighbours": "3 N at 1.90 to 1.95 Å", "spin_on_each_atom": {"HSE06": 0.09, "DD-PBE0": 0.09, "r²SCAN": 0.083, "PBEsol": 0.105}, "spin_in_its_sphere_in_HSE06": {"s": -0.022, "p": 0.02, "d": 0.023}, "isotropic_a_MHz": {"HSE06": 81.8, "DD-PBE0": 82.6, "r²SCAN": 74.8, "PBEsol": 45.1}, "axial_b_MHz": {"HSE06": -5.54, "DD-PBE0": -5.56, "r²SCAN": -5.6, "PBEsol": -5.21}, "principal_values_in_HSE06_MHz": [89.3, 85.5, 70.8], "axis_of_b_in_HSE06": "-0.30 0.95 0.00", "quadrupole_coupling_eQVzz/h_MHz": {"HSE06": 31.1, "DD-PBE0": 31.1, "r²SCAN": 30.5, "PBEsol": 27.2}, "η_in_HSE06": 0.69}, {"nucleus": "²⁹Si", "count": 1, "role": "the one with the most spin in HSE06", "place_Å": "-2.01 0.93 0.00", "neighbours": "3 N at 1.72 to 1.74 Å", "spin_on_each_atom": {"HSE06": 0.309, "DD-PBE0": 0.309, "r²SCAN": 0.314, "PBEsol": 0.281}, "spin_in_its_sphere_in_HSE06": {"s": 0.059, "p": 0.101, "d": 0.012}, "isotropic_a_MHz": {"HSE06": -544, "DD-PBE0": -545, "r²SCAN": -574, "PBEsol": -518}, "axial_b_MHz": {"HSE06": -35.9, "DD-PBE0": -36.0, "r²SCAN": -36.2, "PBEsol": -31.9}, "principal_values_in_HSE06_MHz": [-616, -508, -508], "axis_of_b_in_HSE06": "0.87 -0.50 0.00"}, {"nucleus": "²⁹Si", "count": 1, "place_Å": "-0.71 -2.05 0.00", "from_the_nearest_atom_with_the_most_spin_Å": 3.25, "neighbours": "3 N at 1.71 to 1.73 Å", "spin_on_each_atom": {"HSE06": 0.236, "DD-PBE0": 0.236, "r²SCAN": 0.236, "PBEsol": 0.217}, "spin_in_its_sphere_in_HSE06": {"s": 0.041, "p": 0.079, "d": 0.01}, "isotropic_a_MHz": {"HSE06": -380, "DD-PBE0": -381, "r²SCAN": -402, "PBEsol": -362}, "axial_b_MHz": {"HSE06": -28.4, "DD-PBE0": -28.4, "r²SCAN": -28.2, "PBEsol": -25.4}, "principal_values_in_HSE06_MHz": [-437, -353, -351], "axis_of_b_in_HSE06": "0.30 0.96 0.00"}, {"nucleus": "¹⁴N", "count": 1, "place_Å": "0.81 -2.82 0.00", "from_the_nearest_atom_with_the_most_spin_Å": 4.69, "neighbours": "3 Si at 1.71 to 1.72 Å", "spin_on_each_atom": {"HSE06": 0.082, "DD-PBE0": 0.082, "r²SCAN": 0.084, "PBEsol": 0.082}, "spin_in_its_sphere_in_HSE06": {"s": 0.008, "p": 0.053}, "isotropic_a_MHz": {"HSE06": 23.7, "DD-PBE0": 23.7, "r²SCAN": 25.8, "PBEsol": 21.5}, "core's_part_of_a_in_HSE06_MHz": -3.86, "axial_b_MHz": {"HSE06": 4.24, "DD-PBE0": 4.24, "r²SCAN": 4.44, "PBEsol": 4.08}, "principal_values_in_HSE06_MHz": [32.2, 19.6, 19.3], "axis_of_b_in_HSE06": "-0.23 0.97 0.00", "quadrupole_coupling_eQVzz/h_MHz": {"HSE06": -2.07, "DD-PBE0": -2.08, "r²SCAN": -1.99, "PBEsol": -1.91}, "η_in_HSE06": 0.21}, {"nucleus": "¹⁴N", "count": 1, "place_Å": "0.75 2.17 0.00", "from_the_nearest_atom_with_the_most_spin_Å": 3.02, "neighbours": "2 Si at 1.72 Å and 1 Ge at 1.95 Å", "spin_on_each_atom": {"HSE06": 0.041, "DD-PBE0": 0.041, "r²SCAN": 0.041, "PBEsol": 0.042}, "spin_in_its_sphere_in_HSE06": {"s": 0.006, "p": 0.024}, "isotropic_a_MHz": {"HSE06": 18.3, "DD-PBE0": 18.4, "r²SCAN": 19.0, "PBEsol": 17.6}, "core's_part_of_a_in_HSE06_MHz": -1.5, "axial_b_MHz": {"HSE06": 1.94, "DD-PBE0": 1.95, "r²SCAN": 2.0, "PBEsol": 1.86}, "principal_values_in_HSE06_MHz": [22.2, 16.4, 16.3], "axis_of_b_in_HSE06": "0.69 0.72 0.00", "quadrupole_coupling_eQVzz/h_MHz": {"HSE06": -2.84, "DD-PBE0": -2.84, "r²SCAN": -2.78, "PBEsol": -2.66}, "η_in_HSE06": 0.38}, {"nucleus": "¹⁴N", "count": 2, "place_Å": "-2.07 1.82 -1.48", "from_the_nearest_atom_with_the_most_spin_Å": 1.72, "neighbours": "3 Si at 1.72 to 1.73 Å", "spin_on_each_atom": {"HSE06": 0.044, "DD-PBE0": 0.044, "r²SCAN": 0.044, "PBEsol": 0.043}, "spin_in_its_sphere_in_HSE06": {"s": 0.005, "p": 0.026}, "isotropic_a_MHz": {"HSE06": 13.6, "DD-PBE0": 13.7, "r²SCAN": 15.1, "PBEsol": 12.1}, "core's_part_of_a_in_HSE06_MHz": -1.88, "axial_b_MHz": {"HSE06": 2.25, "DD-PBE0": 2.26, "r²SCAN": 2.29, "PBEsol": 2.08}, "principal_values_in_HSE06_MHz": [18.1, 11.5, 11.3], "axis_of_b_in_HSE06": "0.64 -0.55 0.53", "quadrupole_coupling_eQVzz/h_MHz": {"HSE06": -2.29, "DD-PBE0": -2.3, "r²SCAN": -2.22, "PBEsol": -2.13}, "η_in_HSE06": 0.14}, {"nucleus": "¹⁴N", "count": 1, "place_Å": "-3.34 -0.19 0.00", "from_the_nearest_atom_with_the_most_spin_Å": 1.74, "neighbours": "3 Si at 1.74 to 1.75 Å", "spin_on_each_atom": {"HSE06": 0.023, "DD-PBE0": 0.024, "r²SCAN": 0.022, "PBEsol": 0.023}, "spin_in_its_sphere_in_HSE06": {"s": 0.004, "p": 0.014}, "isotropic_a_MHz": {"HSE06": 13.0, "DD-PBE0": 13.0, "r²SCAN": 13.7, "PBEsol": 13.1}, "core's_part_of_a_in_HSE06_MHz": -0.82, "axial_b_MHz": {"HSE06": 1.18, "DD-PBE0": 1.18, "r²SCAN": 1.15, "PBEsol": 1.1}, "principal_values_in_HSE06_MHz": [15.4, 11.9, 11.7], "axis_of_b_in_HSE06": "1.00 -0.06 0.00", "quadrupole_coupling_eQVzz/h_MHz": {"HSE06": -2.37, "DD-PBE0": -2.37, "r²SCAN": -2.29, "PBEsol": -2.2}, "η_in_HSE06": 0.15}, {"nucleus": "¹⁴N", "count": 2, "place_Å": "-1.60 -2.43 -1.44", "from_the_nearest_atom_with_the_most_spin_Å": 3.69, "neighbours": "3 Si at 1.73 to 1.75 Å", "spin_on_each_atom": {"HSE06": 0.017, "DD-PBE0": 0.017, "r²SCAN": 0.016, "PBEsol": 0.017}, "spin_in_its_sphere_in_HSE06": {"s": 0.003, "p": 0.009}, "isotropic_a_MHz": {"HSE06": 8.28, "DD-PBE0": 8.29, "r²SCAN": 8.87, "PBEsol": 8.26}, "core's_part_of_a_in_HSE06_MHz": -0.57, "axial_b_MHz": {"HSE06": 0.9, "DD-PBE0": 0.9, "r²SCAN": 0.87, "PBEsol": 0.85}, "principal_values_in_HSE06_MHz": [10.1, 7.45, 7.33], "axis_of_b_in_HSE06": "0.40 0.75 0.52", "quadrupole_coupling_eQVzz/h_MHz": {"HSE06": -2.35, "DD-PBE0": -2.36, "r²SCAN": -2.28, "PBEsol": -2.19}, "η_in_HSE06": 0.25}], "agreement_between_methods": {"about": "Each is against HSE06. The overlap is 1 − Σ|s − s′|/Σ(|s| + |s′|) over all atoms, and is 1 where their spins are the same. The counts and the mean are over the shells above that have a principal value of 5 MHz or more in HSE06, and the mean is of the changes' sizes, in the principal value whose axis lies nearest to that of HSE06's largest. DD-PBE0 has nearly HSE06's share of exact exchange in this host, so their agreement is little test.", "DD-PBE0": {"overlap_of_the_atoms'_spins": 1.0, "shells_with_the_same_sign_of_a": "8 of 8", "same_strongest_shell": true, "mean_change_in_the_largest_principal_value_percent": 0}, "r²SCAN": {"overlap_of_the_atoms'_spins": 0.99, "shells_with_the_same_sign_of_a": "8 of 8", "same_strongest_shell": true, "mean_change_in_the_largest_principal_value_percent": 6}, "PBEsol": {"overlap_of_the_atoms'_spins": 0.95, "shells_with_the_same_sign_of_a": "8 of 8", "same_strongest_shell": true, "mean_change_in_the_largest_principal_value_percent": 10}}, "host_crystal": {"space_group": "P6_3/m", "primitive_cell_Å": ["0.0000 0.0000 -2.9061", "3.8027 -6.5865 0.0000", "-7.6055 0.0000 0.0000"], "supercell_matrix": [[0, 2, 1], [0, 1, -1], [-4, -1, 0]], "nearest_image_Å": 13.2}, "run_times": ["a rough start in PBEsol or PBEsol+U, an HSE06 relaxation, and the couplings in HSE06 and then in the three other methods, in VASP (167 atoms): 2,477 s on 16 vCPUs (AMD EPYC)."]}